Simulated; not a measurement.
{"formula": "CrSb3S8", "space_group": "R-3m", "property": "band gap", "method": {"name": "HSE06, without phonons or spin–orbit coupling", "program": "dft", "known_error": "In our tests HSE06 left no gap in two magnets that are measured to have one of about 1 eV or more."}, "notes": ["The calculation keeps the crystal's symmetry, so it could miss a gap that needs orbitals or charges to order, or atoms to pair.", "The remaining notes are on the crystal's structure and ground state.", "Without a U, r²SCAN+rVV10 can turn an insulating sulfide or selenide with moments into a metal, as r²SCAN did GaV₄S₈ in our tests, though most such metals had no gap in HSE06 either.", "r²SCAN+rVV10 can give a metal moments that are too large, or that the real one lacks, and can choose the wrong order."], "structure": {"cell": {"a": 7.24, "c": 17.618}, "sites": [["Cr", "3a", 0, 0, 0], ["Sb", "9e", 0.5, 0, 0], ["S", "6c", 0, 0, 0.245], ["S", "18h", 0.1556, 0.8444, 0.0798]], "relaxed_in": "r²SCAN+rVV10", "starting_structure": "a calculated one from the Alexandria database"}, "values": {"band_gap_eV": 0.0}, "ground_state": {"method": "r²SCAN+rVV10", "program": "dft", "energy_above_hull_meV_per_atom": 46, "band_gap_eV": 0.0, "band_gap_with_spin_orbit_eV": 0.0, "magnetic_order": "ferromagnetic"}, "notes_on_the_results": {"notes": ["Neither spin has a gap at the Fermi level in HSE06."]}, "run_times": {"this_property": ["HSE06 single point with band energies (12 atoms, 4×4×4 k-mesh, bands at 4 k-points, spin-polarised): 2.9 min on 16 vCPUs (AMD EPYC).", "HSE06 single point with band energies (12 atoms, 4×4×4 k-mesh, bands at 4 k-points, spin-polarised): 2.0 min on 32 vCPUs (AMD EPYC).", "PBEsol+U single point, 6 runs (12 atoms, 2×2×2 k-mesh, spin-polarised): 6 to 12 s each on 4 vCPUs (AMD EPYC), summing to 55 s.", "PBEsol+U search for the lowest filling of the orbitals (12 atoms, 2×2×2 k-mesh, spin-polarised, light settings): 6 s on 4 vCPUs (AMD EPYC).", "Together these used 1.9 vCPU-hours."]}}